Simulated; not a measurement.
{"formula": "Li2BiIrO6", "space_group": "R3", "property": "effective masses", "method": {"name": "r²SCAN without spin–orbit coupling or phonons, as the bare bands' conductivity masses, averaged over each edge's carriers at 300 K", "program": "The DFT code and BoltzTraP2 26.3.1", "known_error": "Our tests don't cover masses that fail their checks, or that are from a gap under 0.1 eV."}, "notes": ["Carrier masses, by BoltzTraP2 on the DFT code's bands in r²SCAN without spin–orbit coupling, whose gap is 0.06 eV. They are averaged over the carriers in all of a band edge's valleys at 300 K, with one relaxation time. Below, k is in the reciprocal axes of the conventional cell. The figures in these notes are only a guide, and aren't given as values.", "The remaining notes are on the crystal's structure and ground state.", "The magnetic orders were compared without spin–orbit coupling, which is strong on Ir, and can change which is lowest.", "r²SCAN can choose the wrong magnetic order, or give one to a crystal that really has none."], "caution": "Some of these results are doubtful; see the notes after them.", "structure": {"cell": {"a": 5.206, "c": 13.912}, "sites": [["Li", "3a", 0, 0, 0], ["Li", "3a", 0, 0, 0.498], ["Bi", "3a", 0, 0, 0.2147], ["Ir", "3a", 0, 0, 0.7057], ["O", "9b", 0.0183, 0.3244, 0.7753], ["O", "9b", 0.0165, 0.7185, 0.616]], "relaxed_in": "r²SCAN", "starting_structure": "a calculated one from the Alexandria database"}, "values": {"electron_mass_mₑ": null, "hole_mass_mₑ": null}, "ground_state": {"method": "r²SCAN", "program": "dft", "energy_above_hull_meV_per_atom": 43, "magnetic_order": "ferromagnetic"}, "notes_on_the_results": {"notes": ["Electrons, whose edge lies at a point near k = (0.58, −0.17, 0.05): 0.64 mₑ in the ab plane and 0.66 along c, with a harmonic mean of 0.64. Their density-of-states mass, that of one band with both spins which would hold as many carriers as all their valleys do, is 1.49 mₑ. At the edge's own wavevector, the next band of its spin lies 0.61 eV higher. Among the states within 0.1 eV of the edge, that vertical distance falls to about 0.27 eV. The other spin's edge lies about 0.11 eV higher.", "Holes, whose edge lies at a point near k = (0.25, −0.08, 0.11): 1.17 mₑ in the ab plane and 0.48 along c, with a harmonic mean of 0.79. Their density-of-states mass, that of one band with both spins which would hold as many carriers as all their valleys do, is 1.47 mₑ. At the edge's own wavevector, the next band of its spin lies 1.44 eV lower. Among the states within 0.1 eV of the edge, that vertical distance falls to about 1.29 eV. The other spin's edge lies about 0.17 eV lower.", "With a gap under 0.1 eV the masses are unsure, since a slight error in the levels could close it, or change a light mass greatly.", "The remaining notes are on the crystal's structure and ground state.", "Without a U, the gap in r²SCAN of a compound with moments on an open d shell can be several times too narrow."]}, "run_times": {"this_property": ["r²SCAN single point with band energies, 5 runs (10 atoms, 7×7×7 k-mesh, spin-polarised): from 15 s (bands at 78 k-points) to 37 s (bands at 320 k-points) on 16 vCPUs (Intel Xeon), summing to 2.1 min.", "r²SCAN single point with band energies (10 atoms, 7×7×7 k-mesh, bands at 2 k-points, spin-polarised): 23 s on 4 vCPUs (Intel Xeon).", "BoltzTraP2, band interpolation and Boltzmann transport (10 atoms, 7 bands, 561 irreducible k-points): 11 s on 4 vCPUs (Intel Xeon).", "Together these used 36 vCPU-minutes."]}}